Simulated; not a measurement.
{"material": "P4₂/mnm TiO₂(110), distorted by relaxation, on Fm-3m VN(100)", "what": "A dielectric film's permittivity, and the inverse capacitance of its ideal interface, calculated in r²SCAN+rVV10", "check_against_measurements": "The interface capacitance from this method failed its check against measurements, so it is only an ideal, abrupt interface's and shouldn't be taken for a real device's. On six measured capacitors it did worse than guessing, being about 60 m²/F too low for two of amorphous Al₂O₃, for which sapphire stood in, and from 7 too low to 9 too high for the others. The permittivities were far better than guessing, but also missed the bars that were set beforehand: the static one through a few crystals with soft modes, and the electronic one narrowly.", "cell": {"method": "Both lattices are from r²SCAN+rVV10 in VASP, and the electrode is strained to fit the film. This is the pair's smallest fit, whose faces needn't be those that would grow. The learned potential PET-MAD, with D3's dispersion, relaxed 32 placings and chose the endings and how the two lie. r²SCAN+rVV10 in our DFT code then relaxed the stack to 0.01 eV/Å, within any symmetry that it nearly had, and with the electrode's last 3 Å held where that potential left it. The DFT runs have no spin. It wasn't searched for unstable modes, and nothing tests whether the two would react.", "film": {"bulk_lattice_lengths_A": [4.587, 4.587, 2.957], "atoms": 126, "thickness_between_outer_atoms_A": 22.2, "plane_at_the_interface_before_relaxing": "3 O"}, "electrode": {"bulk_lattice_lengths_A": [4.099, 4.099, 4.099], "atoms": 70, "thickness_between_outer_atoms_A": 8.6, "plane_at_the_interface_before_relaxing": "7 V and 7 N", "strain_in_the_plane": "+2.0% and −4.1%"}, "shortest_distance_across": "1.91 Å, from the electrode's V to the film's O"}, "warnings": ["Some of these results are doubtful; see the notes after them."], "with_frozen_ions": {"method": "r²SCAN+rVV10, with electrons and then holes drawn in by a charged sheet over the film. The ions are frozen.", "program": "our DFT code", "no_value": "The gate changed the filling of the film's own levels by more than our limit, which is 2% of the added carriers, with both electrons and holes. That says nothing of a real stack's leakage, since this functional's gaps are too narrow and the levels may belong to the film's cut faces."}, "bulk_crystal": {"method": "The dielectric response of the film's bulk crystal in r²SCAN+rVV10, along the film's normal, at 0 K and in a fixed cell", "program": "our DFT code", "known_error": "Against measurements, the electronic value was 5% too high on average (41 crystals). The static one was a median of 5% off (43), but up to 60% too high where a mode is soft, and over three times too high in rutile.", "warnings": ["Some of these results are doubtful; see the notes after them."], "pressure_at_this_lattice_GPa": -1.0, "static_permittivity": 311.0, "electronic_permittivity": 6.61, "notes_on_the_results": {"warnings": ["The static dielectric tensor may be off by 0.2% because a polar mode is soft. Rerun with .accuracy('high') and without any SCF tolerance, then compare the two tensors."]}}, "structure": {"about": "As relaxed above. The first 126 atoms are the film's.", "cell_in_the_plane_A": [[2.957, 0.0], [0.0, 19.463]], "symbols": "O Ti Ti O O O O Ti Ti O O O O Ti Ti O O O O Ti Ti O O O O Ti Ti O O O O Ti Ti O O O O Ti Ti O O O O Ti Ti O O O O Ti Ti O O O O Ti Ti O O O O Ti Ti O O O O Ti Ti O O O O Ti Ti O O O O Ti Ti O O O O Ti Ti O O O O Ti Ti O O O O Ti Ti O O O O Ti Ti O O O O Ti Ti O O O O Ti Ti O O O O Ti Ti O O O V N V N V N V N V N V N V N V N V N V N V N V N V N V N V N V N V N V N V N V N V N V N V N V N V N V N V N V N V N V N V N V N V N V N V N", "positions_A": "-0.09 3.24 38.47; -0.09 0.00 36.98; 1.39 3.24 37.42; 1.39 5.27 37.31; 1.39 1.22 37.31; -0.09 3.24 35.93; 2.87 19.46 35.18; -0.09 3.24 34.11; 1.39 19.46 33.80; 1.39 1.96 33.94; 1.39 4.53 33.94; -0.09 0.00 32.62; -0.09 3.24 31.93; -0.09 0.00 30.59; 1.39 3.24 30.75; 1.39 5.22 30.65; 1.39 1.26 30.65; -0.09 3.24 29.38; -0.09 -0.01 28.67; -0.09 3.24 27.49; 1.39 0.00 27.40; 1.39 1.97 27.40; 1.39 4.52 27.40; -0.09 0.01 26.12; -0.09 3.24 25.40; -0.09 0.00 24.22; 1.39 3.24 24.19; 1.39 5.22 24.14; 1.39 1.26 24.14; -0.08 3.24 22.85; -0.09 -0.01 22.18; -0.08 3.24 20.93; 1.39 0.00 21.02; 1.39 1.96 20.89; 1.39 4.52 20.89; 2.87 0.05 19.64; -0.08 3.24 18.86; -0.08 0.01 17.86; 1.48 3.24 17.59; 1.40 5.24 17.47; 1.40 1.24 17.47; -0.08 3.24 16.30; -0.09 9.74 38.45; -0.09 6.49 36.98; 1.39 9.73 37.39; 1.39 11.75 37.28; 1.39 7.71 37.31; -0.09 9.73 35.90; 2.87 6.49 35.18; -0.09 9.73 34.08; 1.39 6.49 33.80; 1.39 8.44 33.91; 1.39 11.02 33.91; -0.09 6.48 32.62; -0.09 9.74 31.90; -0.09 6.49 30.59; 1.39 9.73 30.71; 1.39 11.71 30.61; 1.39 7.75 30.65; -0.09 9.73 29.34; -0.09 6.50 28.67; -0.09 9.73 27.45; 1.39 6.49 27.40; 1.39 8.46 27.36; 1.39 11.01 27.35; -0.09 6.48 26.12; -0.09 9.74 25.35; -0.09 6.49 24.22; 1.39 9.73 24.13; 1.39 11.71 24.07; 1.39 7.75 24.14; -0.09 9.72 22.79; -0.09 6.50 22.18; 2.87 9.73 20.86; 1.39 6.48 21.02; 1.39 8.44 20.81; 1.39 11.01 20.81; 2.87 6.43 19.64; 2.87 9.76 18.82; -0.08 6.47 17.86; 1.47 9.69 17.53; 1.38 11.72 17.35; 1.40 7.69 17.60; 2.87 9.50 16.28; -0.09 16.21 38.45; -0.09 12.97 36.95; 1.39 16.21 37.39; 1.39 18.24 37.31; 1.39 14.19 37.28; -0.09 16.22 35.90; 2.87 12.97 35.15; -0.09 16.22 34.08; 1.39 12.97 33.76; 1.39 14.93 33.91; 1.39 17.50 33.91; -0.09 12.97 32.59; -0.09 16.21 31.90; -0.09 12.97 30.54; 1.39 16.22 30.71; 1.39 18.20 30.65; 1.39 14.24 30.61; -0.09 16.22 29.34; -0.09 12.97 28.62; -0.09 16.22 27.45; 1.39 12.97 27.34; 1.39 14.94 27.35; 1.39 17.49 27.36; -0.09 12.97 26.06; -0.09 16.20 25.35; -0.09 12.97 24.15; 1.39 16.22 24.13; 1.39 18.20 24.14; 1.39 14.24 24.07; -0.09 16.23 22.79; -0.09 12.97 22.09; 2.87 16.22 20.86; 1.39 12.97 20.92; 1.39 14.94 20.81; 1.39 17.51 20.81; 2.86 12.97 19.51; 2.87 16.19 18.82; 2.86 12.97 17.72; 1.47 16.25 17.53; 1.40 18.26 17.60; 1.38 14.23 17.35; 2.87 16.45 16.28; 2.95 3.24 6.25; 1.48 1.85 6.00; 1.48 1.85 8.06; 0.00 3.24 8.18; 0.12 3.24 10.40; 1.55 1.87 10.16; 1.27 1.86 12.19; 2.78 3.24 12.41; 0.17 3.24 14.40; 1.39 1.81 14.31; 2.95 0.46 6.25; 1.48 18.53 6.00; 1.48 18.53 8.06; 0.00 0.46 8.18; 0.08 0.51 10.36; 1.47 18.54 10.28; 1.32 18.49 12.48; 2.80 0.44 12.33; 2.88 0.35 14.22; 1.41 18.52 14.59; 2.95 17.14 6.25; 1.48 15.75 6.00; 1.48 15.75 8.06; 0.00 17.14 8.18; 3.04 17.07 10.35; 1.55 15.76 10.11; 1.28 15.76 12.13; 2.80 17.14 12.34; 2.92 17.16 14.36; 1.39 15.71 14.16; 2.95 14.36 6.25; 1.48 12.97 6.00; 1.48 12.97 8.06; 0.00 14.36 8.18; 3.04 14.44 10.31; 1.47 12.97 10.25; 1.31 12.97 12.42; 2.80 14.36 12.28; 3.00 14.29 14.18; 1.51 12.97 14.52; 2.95 11.58 6.25; 1.48 10.19 6.00; 1.48 10.19 8.06; 0.00 11.58 8.18; 3.04 11.51 10.31; 1.55 10.18 10.11; 1.28 10.19 12.13; 2.80 11.59 12.28; 3.00 11.66 14.18; 1.39 10.24 14.16; 2.95 8.80 6.25; 1.48 7.41 6.00; 1.48 7.41 8.06; 0.00 8.80 8.18; 3.04 8.88 10.35; 1.47 7.41 10.28; 1.32 7.46 12.48; 2.80 8.81 12.34; 2.92 8.79 14.36; 1.41 7.43 14.59; 2.95 6.02 6.25; 1.48 4.63 6.00; 1.48 4.63 8.06; 0.00 6.02 8.18; 0.08 5.97 10.36; 1.55 4.62 10.16; 1.27 4.62 12.19; 2.80 6.04 12.33; 2.88 6.13 14.22; 1.39 4.67 14.31"}, "notes_on_the_results": {"warnings": ["In the film's middle, bonds have changed by 0.04 Å rms and the spacing by +0.4%. So it is no longer quite the named crystal."]}, "run_times": ["structure search with the learned potential PET-MAD and D3 (196 atoms): 358 s on 16 vCPUs (AMD EPYC).", "r²SCAN+rVV10 relaxation of the stack in our DFT code, with no result: 255 s on 16 vCPUs (AMD EPYC).", "r²SCAN+rVV10 relaxation of the stack in our DFT code (196 atoms): 332 s on 32 vCPUs (AMD EPYC).", "r²SCAN+rVV10 gating of the stack with frozen ions in our DFT code, 2 runs (196 atoms): 728 to 762 s each on 32 vCPUs (AMD EPYC).", "r²SCAN+rVV10 dielectric response of the bulk crystal in our DFT code (6 atoms): 30 s on 16 vCPUs (Intel Xeon)."]}